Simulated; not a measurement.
{"formula": "BaRu2O6", "space_group": "Pbam", "property": "Bader charges", "method": {"name": "r²SCAN, with Bader's analysis of the density", "program": "our DFT code", "known_error": "In our tests on over 100 crystals, our DFT code's and VASP's mean charges of an element differed by 0.01 e in the median, and by about 0.3 e at most, in perchlorates, where our DFT code's match a calculation with all the electrons."}, "notes": ["A Bader charge is not an oxidation state: in a salt it's usually smaller, and in an alloy it also counts how the atoms share the space.", "Our own script averages the atoms' charges, and gives any maximum of the density on a bond between two like atoms of a non-metal or metalloid to those atoms.", "The remaining notes are on the crystal's structure and ground state.", "r²SCAN can choose the wrong magnetic order, or give one to a crystal that really has none."], "caution": "The crystal's structure or ground state is in some doubt; see the notes after the results.", "structure": {"cell": {"a": 6.037, "b": 10.097, "c": 3.815}, "sites": [["Ba", "2a", 0, 0, 0], ["Ru", "4h", 0.0758, 0.3549, 0.5], ["O", "4g", 0.0846, 0.3519, 0], ["O", "4h", 0.1177, 0.7973, 0.5], ["O", "4h", 0.1935, 0.5357, 0.5]], "relaxed_in": "r²SCAN", "starting_structure": "a calculated one from the Open Quantum Materials Database"}, "values": {"mean_charges_e": {"Ba": 1.66, "Ru": 2.14, "O": -0.99}, "mean_basin_volumes_Å3": {"Ba": 22.4, "Ru": 10.0, "O": 12.3}}, "ground_state": {"method": "r²SCAN", "program": "our DFT code", "energy_above_hull_meV_per_atom": 62, "magnetic_order": "antiferromagnetic"}, "notes_on_the_results": {"notes": ["The remaining notes are on the crystal's structure and ground state.", "The crystal lies 62 meV per atom above another structure of this formula, one built by analogy with a form of SrRu₂O₆, in space group P-31m.", "Without a U, the gap in r²SCAN of a compound with moments on an open d shell can be several times too narrow.", "The ground state leaves out spin–orbit coupling, which is strong on Ru, and can change or remove the moments, and with them the order and any gap."]}, "run_times": {"this_property": ["Our DFT code, r²SCAN single point with Bader charges (36 atoms, 80 k-points, spin-polarised): 35 s on 16 vCPUs (AMD EPYC)."]}}